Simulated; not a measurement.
{"formula": "RbYS2", "space_group": "R-3m", "property": "self-trapping of a carrier as a small polaron", "of": {"carrier": "hole"}, "method": {"name": "r²SCAN+rVV10 supercell at one k-point, searched from several distortions in PBEsol, with the carrier's self-interaction avoided by taking its energy from an orbital of the distorted, neutral cell and its forces from a run with a twentieth of it, and corrected for the cell's size", "program": "VASP 6.6.1, with our DFT code for the permittivities, and pydefect 0.10.1 for the correction", "known_error": "In 34 cases in oxides and halides, of which only three were free holes, it agreed with measurement on whether a carrier traps itself."}, "notes": ["A starting distortion around a single atom was calculated for S, and for no other element.", "The remaining notes are on the crystal's structure and ground state.", "The gap in r²SCAN+rVV10 is typically 20 to 30% too narrow, by our tests."], "structure": {"cell": {"a": 4.046, "c": 22.828}, "sites": [["Rb", "3a", 0, 0, 0], ["Y", "3b", 0, 0, 0.5], ["S", "6c", 0, 0, 0.2313]], "relaxed_in": "r²SCAN+rVV10", "starting_structure": "a measured one from the Crystallography Open Database"}, "values": {"trapping_energy_eV": 0.0}, "ground_state": {"method": "r²SCAN+rVV10", "program": "our DFT code", "energy_above_hull_meV_per_atom": 0, "magnetic_order": "none"}, "notes_on_the_results": {"notes": ["The supercell has 48 atoms, and its images lie 11.4 Å apart. In that cell, at one mean-value k-point, away from Γ, VASP relaxed three starting distortions with PBEsol, and then with r²SCAN+rVV10 the two lowest that stayed localised. In r²SCAN+rVV10, at that k-point, the undistorted cell's highest filled orbital is 84% on S and 13% on Y, counting only what lies within spheres about the atoms. The hole's level is the energy of the highest filled orbital of the distorted, neutral cell.", "A localised hole is only metastable, and costs 0.01 eV more than a free one at the valence-band top. So the trapping energy is given as 0, though that cost is within this method's error. Its level lies 0.53 eV above that edge, and the distortion costs 0.54 eV.", "The carrier is shared by two S, which close from 3.75 to 3.50 Å and hold 29% of its orbital each.", "These energies already include pydefect's correction for the cell's small size, mostly for the ions' polarisation beyond it. It lowers the hole's energy by 0.22 eV and deepens its level by 0.45 eV, but those parts depend on the supercell, and only the totals belong to the crystal. The correction uses a high-frequency permittivity of 3.9 to 4.7 by axis, and a static permittivity of 7.2 to 12.4 by axis."]}, "run_times": {"this_property": ["Our DFT code, r²SCAN single point, 2 runs (4 atoms): 4 s (100 k-points) and 6 s (392 k-points) on 4 vCPUs (AMD EPYC).", "Our DFT code, r²SCAN single point with band energies, 2 runs (4 atoms, 100 k-points): 4 s (bands at 8 k-points) and 6 s (bands at 68 k-points) on 4 vCPUs (AMD EPYC).", "Our DFT code, r²SCAN DFPT Γ-point phonons, permittivity and Born charges with their ground state (4 atoms, 100 k-points, further k-points of its own for the field's response): 23 s on 4 vCPUs (AMD EPYC).", "pydefect, finite-size charge corrections, 5 runs: 2 to 4 s each on 4 vCPUs (AMD EPYC), summing to 15 s."]}}